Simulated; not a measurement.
{"formula": "Sc2RuIrGa4", "space_group": "Amm2", "property": "Bader charges", "method": {"name": "r²SCAN, with Bader's analysis of the density", "program": "our DFT code", "known_error": "In our tests on over 100 crystals, our DFT code's and VASP's mean charges of an element differed by 0.01 e in the median, and by about 0.3 e at most, in perchlorates, where our DFT code's match a calculation with all the electrons."}, "notes": ["Sites are numbered by element in the order of the structure's list, and are given only where an element's atoms differ by 0.05 e or more.", "A Bader charge is not an oxidation state: in a salt it's usually smaller, and in an alloy it also counts how the atoms share the space.", "Our own script averages the atoms' charges, and gives any maximum of the density on a bond between two like atoms of a non-metal or metalloid to those atoms.", "Electrons between the atoms, as in an electride, count as an atom's unless the density has a maximum there.", "The values leave out spin–orbit coupling."], "structure": {"cell": {"a": 6.543, "b": 4.205, "c": 9.681}, "sites": [["Sc", "2a", 0, 0, 0], ["Sc", "2b", 0.5, 0, 0.1627], ["Ru", "2a", 0, 0, 0.2812], ["Ir", "2b", 0.5, 0, 0.8765], ["Ga", "4c", 0.198, 0, 0.7111], ["Ga", "4c", 0.3005, 0, 0.4459]], "relaxed_in": "r²SCAN", "starting_structure": "a calculated one from the Open Quantum Materials Database"}, "values": {"mean_charges_e": {"Sc": 1.62, "Ru": -1.28, "Ir": -1.71, "Ga": -0.06}, "charges_of_unlike_sites_e": {"Ga1": -0.1, "Ga2": -0.02}, "mean_basin_volumes_Å3": {"Sc": 11.3, "Ru": 21.6, "Ir": 24.1, "Ga": 16.2}}, "ground_state": {"method": "r²SCAN", "program": "our DFT code", "energy_above_hull_meV_per_atom": 75, "magnetic_order": "none"}, "run_times": {"this_property": ["Our DFT code, r²SCAN single point with Bader charges (8 atoms, 750 k-points): 51 s on 4 vCPUs (AMD EPYC)."]}}